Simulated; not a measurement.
{"material": "amorphous SiO₂/largely crystalline HfO₂ with an oxide layer of 50% Li and 50% P", "family": "dipole layers between amorphous silica and largely crystalline hafnia", "design": {"dopant": "Li", "codopant": "P", "share": 50}, "added_cations_1e14_per_cm2": {"Li": 3.63, "P": 3.63}, "method": "Learned potentials made this structure. NEP89 quenched the two films, and PET-MAD relaxed them, and then, with every mass set to 25 u, melted the middle of the stack at 5000 K, held it at 3200 K for 4.5 ps, cooled it to 1400 K in 9 ps and then to 100 K, and relaxed it. r²SCAN at 500 eV (PAW, Γ point, dipole correction) then relaxed it for up to 12 steps, towards 0.12 eV/Å. Atoms tagged 0 stayed where the potentials put them, and those tagged 2 moved as one body. The undoped stacks' and crystalline oxides' values were calculated beforehand in the DFT code, with the same PAW files. A threshold shift is the vacuum step of a blank, which is the same stack with a layer of HfO₂, less this stack's. In trials with P alone, no chain of bonds joined the silica to the hafnia in 3 of 16 cells. The shift of such a cell is that of two separate faces with the oxide between them, and not of a bonded gate stack.", "check_against_measurements": "This method missed its check: for six elements, differences between mean shifts were 0.32 V off, where 0.25 was allowed and predicting no change gives 0.44. That supports a large change's direction, and not its size. The other quantities are unchecked. No measured shift was compared for Li. No measured shift was compared for P.", "limits": "There is no silicon channel, gate metal or fixed charge, and the layer was put at the interface by hand. The potentials have no explicit long-range electrostatics. PET-MAD's energies favour large dipoles more than r²SCAN's do, so it probably exaggerates differences between layers. The slab's free faces can set its gap. The melt's height is fixed by an assumed volume for each oxide, which the added thickness mostly repeats.", "note": "This is one small glass. Its step scatters from glass to glass by 0.6 to 1.2 V, depending on the layer, so only the mean of many is a prediction. A state's shares are as the DFT code divides it among the atoms, and another division would give other shares.", "zero_of_the_shifts": "The blank only adds HfO₂ to HfO₂, which should shift nothing, yet its vacuum step lies 0.26 ± 0.05 V from that of the stack with no layer, for an unknown cause. So the zero of these shifts is unsure by about that much, and those from the blank were mostly more negative than the measured ones.", "threshold_shift_of_all_cells_V": {"mean": -0.717, "standard_error": 0.1, "cells": 127, "mean_from_the_stack_with_no_layer": -0.445}, "r2SCAN": {"vacuum_step_hafnia_less_silica_eV": -0.503, "slab_gap_eV": 4.26, "highest_filled_state_shares": {"O": 0.95, "Si": 0.0, "Hf": 0.05, "Li": 0.0, "P": 0.0}, "lowest_empty_state_shares": {"O": 0.38, "Si": 0.0, "Hf": 0.62, "Li": 0.0, "P": 0.0}, "threshold_shift_V": -1.337, "largest_force_left_eV_per_angstrom": 0.622, "dopants": {"Li": {"effective_coordination_number": 2.37, "oxygen_bond_angstrom": 1.898, "share_of_its_oxygens_on_Si": 0.3, "share_of_its_oxygens_on_Hf": 0.5}, "P": {"effective_coordination_number": 3.9, "oxygen_bond_angstrom": 1.535, "share_of_its_oxygens_on_Si": 0.25, "share_of_its_oxygens_on_Hf": 0.56}}, "Si_O_Si_bridges": 44, "oxygens_on_one_Si": 8, "O_O_bonds": 0}, "structure_from_the_learned_potentials": {"cell_angstrom": [10.5, 10.5, 29.0], "elements": "O Si O Si O O Si Si O Si O Si O O O O Si O O O O Si Si O O O Si O O O O O Si O O O O Si O O O O Si O O Si Si Si O O O Si O O Si O O O O O O Si Si O O O O O Si Si Si Si O Hf O O Hf O O O Hf Hf O O O Hf O Hf O Hf O O Hf O O O O Hf O O O O O Hf Hf O O Hf Hf O O Hf Hf O Hf O O Hf O O O O O O O O Hf O Hf O Hf O O O O O O Hf O O O Hf Hf Hf Li O Li P O P O O O Li O O O Li P O P O O O", "tags": "00111000011111000101011110011001010101110110101111110011011000000000001111222222211212111121222212111111212122222222212111122221112212121111211111111111111111111111", "positions_angstrom": [[10.264, 2.8, 5.433], [2.263, 7.018, 6.978], [2.978, 4.243, 12.968], [6.61, 1.059, 12.232], [3.752, 7.313, 11.049], [3.798, 2.827, 8.223], [10.419, 5.594, 7.473], [8.931, 3.667, 5.942], [3.517, 6.931, 5.975], [4.372, 8.631, 11.749], [5.508, 1.724, 9.801], [4.045, 2.407, 9.753], [8.565, 4.354, 11.141], [5.094, 9.418, 10.522], [2.628, 7.058, 8.558], [5.298, 7.05, 7.799], [6.586, 6.3, 8.391], [7.267, 0.457, 13.552], [7.691, 7.498, 8.456], [8.873, 6.863, 10.667], [1.378, 5.684, 6.795], [8.458, 0.307, 14.689], [3.427, 0.698, 12.031], [9.454, 2.256, 9.9], [0.54, 0.41, 10.91], [4.754, 1.205, 6.281], [3.985, 2.627, 6.618], [7.141, 0.264, 10.894], [9.313, 9.531, 14.468], [5.816, 10.239, 8.252], [1.142, 0.468, 6.064], [3.156, 9.619, 12.169], [9.658, 3.0, 8.504], [3.177, 1.223, 10.497], [2.437, 2.69, 6.07], [9.666, 2.221, 12.385], [10.167, 6.987, 8.25], [7.774, 5.74, 11.016], [3.781, 3.761, 10.58], [4.993, 0.997, 12.467], [7.506, 3.908, 5.156], [1.32, 8.28, 10.497], [5.91, 0.128, 9.812], [3.308, 9.922, 7.374], [9.15, 1.685, 15.131], [5.055, 7.336, 6.211], [0.522, 9.599, 9.938], [9.078, 7.646, 9.254], [6.575, 5.726, 9.925], [7.005, 2.622, 12.19], [9.474, 9.135, 9.693], [2.446, 4.214, 11.424], [1.452, 8.335, 6.47], [1.031, 9.946, 8.47], [2.386, 7.066, 10.183], [1.253, 3.107, 11.106], [5.306, 8.948, 5.988], [1.903, 5.623, 10.775], [7.19, 6.063, 12.514], [5.923, 6.235, 5.346], [10.247, 4.506, 8.656], [1.723, 9.815, 7.048], [6.281, 4.722, 5.917], [6.855, 5.044, 7.406], [4.933, 3.802, 5.989], [8.547, 2.899, 7.325], [9.44, 5.187, 6.252], [0.447, 2.175, 7.918], [0.943, 2.064, 6.349], [4.836, 10.209, 6.946], [0.091, 1.971, 11.06], [8.458, 3.278, 12.35], [6.279, 6.034, 17.922], [2.61, 2.764, 14.447], [0.523, 6.398, 23.781], [0.518, 8.84, 23.842], [9.273, 2.452, 23.42], [2.269, 6.448, 21.822], [4.019, 6.397, 23.779], [2.27, 1.2, 21.838], [2.269, 7.694, 23.411], [2.659, 4.647, 18.914], [4.154, 7.908, 19.691], [9.269, 9.172, 22.029], [4.347, 9.534, 15.153], [5.772, 2.452, 23.42], [1.927, 6.448, 18.291], [5.806, 0.835, 19.664], [2.254, 9.831, 18.267], [10.205, 5.026, 18.374], [5.767, 6.452, 21.821], [6.112, 3.188, 17.072], [0.522, 5.035, 22.304], [2.27, 3.918, 22.023], [7.521, 8.84, 23.844], [0.52, 3.597, 23.838], [7.261, 8.008, 19.983], [9.27, 7.696, 23.412], [8.481, 4.9, 17.01], [2.129, 2.788, 19.242], [7.611, 0.079, 20.291], [9.238, 3.246, 18.781], [4.009, 0.157, 20.267], [9.159, 7.596, 20.107], [4.02, 10.287, 22.32], [0.35, 0.591, 20.074], [9.273, 6.448, 21.825], [0.116, 2.694, 16.009], [7.521, 10.288, 22.322], [5.772, 3.923, 22.025], [7.522, 1.155, 23.797], [2.271, 2.45, 23.42], [0.52, 10.287, 22.321], [9.274, 3.918, 22.021], [7.524, 5.034, 22.302], [0.524, 1.153, 23.797], [4.018, 8.838, 23.84], [9.033, 1.439, 19.745], [4.021, 1.152, 23.796], [6.979, 2.422, 19.549], [4.195, 5.116, 20.077], [0.84, 3.595, 14.505], [4.349, 2.244, 15.607], [5.771, 9.176, 22.033], [7.524, 3.597, 23.835], [5.771, 1.204, 21.838], [5.77, 7.694, 23.411], [3.887, 7.058, 14.65], [2.23, 8.109, 19.282], [6.29, 10.169, 18.071], [4.02, 5.034, 22.303], [2.269, 9.173, 22.029], [7.44, 5.222, 20.152], [9.271, 1.199, 21.839], [9.303, 6.836, 18.303], [7.518, 6.4, 23.775], [2.478, 1.424, 13.08], [2.258, 0.926, 19.573], [0.623, 5.032, 20.115], [0.94, 4.157, 17.209], [4.02, 3.595, 23.836], [7.277, 4.118, 18.467], [7.615, 6.819, 16.671], [5.723, 6.763, 19.786], [5.507, 0.504, 15.086], [5.312, 8.373, 13.067], [8.865, 8.042, 13.709], [7.47, 5.418, 13.944], [8.734, 0.496, 17.931], [7.62, 10.113, 17.336], [4.431, 1.693, 18.131], [3.748, 3.998, 17.276], [8.132, 8.696, 17.218], [4.376, 5.486, 13.859], [0.463, 8.376, 20.17], [6.185, 5.064, 14.583], [6.189, 7.828, 15.433], [2.789, 10.29, 16.35], [4.648, 2.776, 17.043], [1.702, 1.593, 15.919], [4.874, 8.178, 14.681], [8.336, 6.445, 14.698], [7.285, 0.152, 15.926], [8.432, 4.202, 13.707]]}, "structure_after_r2SCAN": {"cell_angstrom": [10.5, 10.5, 29.0], "elements": "O Si O Si O O Si Si O Si O Si O O O O Si O O O O Si Si O O O Si O O O O O Si O O O O Si O O O O Si O O Si Si Si O O O Si O O Si O O O O O O Si Si O O O O O Si Si Si Si O Hf O O Hf O O O Hf Hf O O O Hf O Hf O Hf O O Hf O O O O Hf O O O O O Hf Hf O O Hf Hf O O Hf Hf O Hf O O Hf O O O O O O O O Hf O Hf O Hf O O O O O O Hf O O O Hf Hf Hf Li O Li P O P O O O Li O O O Li P O P O O O", "tags": "00111000011111000101011110011001010101110110101111110011011000000000001111222222211212111121222212111111212122222222212111122221112212121111211111111111111111111111", "positions_angstrom": [[10.264, 2.8, 5.433], [2.263, 7.018, 6.978], [2.606, 4.276, 12.92], [6.42, 0.889, 12.315], [3.574, 7.281, 11.036], [3.798, 2.827, 8.223], [10.419, 5.594, 7.473], [8.931, 3.667, 5.942], [3.517, 6.931, 5.975], [4.11, 8.653, 11.684], [5.366, 1.712, 9.85], [3.917, 2.418, 9.77], [8.241, 4.265, 11.246], [4.908, 9.407, 10.48], [2.628, 7.058, 8.558], [5.298, 7.05, 7.799], [6.586, 6.3, 8.391], [7.139, 0.04, 13.453], [7.691, 7.498, 8.456], [8.904, 6.716, 10.603], [1.378, 5.684, 6.795], [7.888, 0.236, 14.9], [3.206, 0.716, 12.025], [9.311, 2.26, 9.866], [0.366, 0.42, 10.901], [4.754, 1.205, 6.281], [3.985, 2.627, 6.618], [6.974, 0.233, 10.91], [8.877, 9.563, 15.202], [5.816, 10.239, 8.252], [1.142, 0.468, 6.064], [2.873, 9.642, 12.027], [9.658, 3.0, 8.504], [3.011, 1.259, 10.487], [2.437, 2.69, 6.07], [9.457, 2.241, 12.41], [10.167, 6.987, 8.25], [7.692, 5.756, 11.05], [3.585, 3.771, 10.58], [4.781, 0.895, 12.503], [7.506, 3.908, 5.156], [1.185, 8.264, 10.449], [5.772, 0.12, 9.821], [3.308, 9.922, 7.374], [8.408, 1.758, 15.091], [5.055, 7.336, 6.211], [0.427, 9.614, 9.915], [9.068, 7.61, 9.26], [6.51, 5.772, 9.933], [6.814, 2.45, 12.461], [9.395, 9.125, 9.664], [2.203, 4.218, 11.349], [1.452, 8.335, 6.47], [1.031, 9.946, 8.47], [2.239, 7.051, 10.143], [1.028, 3.106, 11.064], [5.306, 8.948, 5.988], [1.694, 5.614, 10.669], [7.19, 6.26, 12.522], [5.923, 6.235, 5.346], [10.247, 4.506, 8.656], [1.723, 9.815, 7.048], [6.281, 4.722, 5.917], [6.855, 5.044, 7.406], [4.933, 3.802, 5.989], [8.547, 2.899, 7.325], [9.44, 5.187, 6.252], [0.447, 2.175, 7.918], [0.943, 2.064, 6.349], [4.836, 10.209, 6.946], [-0.129, 1.971, 11.078], [8.19, 3.253, 12.507], [5.175, 6.242, 17.989], [2.001, 2.857, 14.343], [-0.792, 6.596, 23.845], [-0.798, 9.037, 23.907], [7.957, 2.649, 23.484], [0.953, 6.645, 21.887], [2.703, 6.594, 23.844], [0.954, 1.397, 21.903], [0.953, 7.891, 23.476], [1.562, 4.714, 18.771], [2.83, 8.028, 19.673], [7.954, 9.37, 22.094], [3.634, 9.547, 14.987], [4.456, 2.649, 23.484], [0.593, 6.485, 18.274], [4.56, 1.005, 19.685], [0.958, 9.969, 18.333], [9.099, 5.174, 18.445], [4.451, 6.649, 21.886], [5.056, 3.47, 17.136], [-0.794, 5.232, 22.368], [0.954, 4.115, 22.087], [6.205, 9.038, 23.909], [-0.795, 3.794, 23.903], [5.958, 8.193, 20.081], [7.954, 7.893, 23.477], [7.381, 5.033, 17.143], [1.048, 2.908, 19.301], [6.334, 0.245, 20.326], [8.022, 3.506, 19.064], [2.749, 0.327, 20.303], [7.869, 7.822, 20.198], [2.704, 10.484, 22.385], [-0.94, 0.761, 20.166], [7.957, 6.645, 21.89], [-0.634, 2.928, 15.758], [6.206, 10.485, 22.387], [4.456, 4.12, 22.09], [6.206, 1.352, 23.862], [0.955, 2.647, 23.485], [-0.796, 10.484, 22.385], [7.958, 4.115, 22.085], [6.208, 5.232, 22.366], [-0.792, 1.35, 23.861], [2.702, 9.036, 23.905], [7.764, 1.65, 19.84], [2.706, 1.35, 23.86], [5.732, 2.6, 19.63], [2.952, 5.262, 20.043], [0.303, 3.855, 14.376], [3.555, 2.324, 15.607], [4.456, 9.374, 22.097], [6.208, 3.794, 23.899], [4.455, 1.401, 21.903], [4.454, 7.892, 23.476], [3.228, 7.08, 14.406], [0.913, 8.187, 19.274], [5.157, 10.554, 17.931], [2.704, 5.231, 22.368], [0.953, 9.37, 22.094], [6.099, 5.441, 20.27], [7.955, 1.396, 21.904], [8.13, 6.971, 18.443], [6.203, 6.597, 23.84], [2.213, 1.442, 13.04], [0.969, 1.056, 19.694], [-0.65, 5.206, 20.222], [-0.21, 4.136, 17.286], [2.704, 3.792, 23.901], [6.143, 4.316, 18.623], [6.622, 6.95, 16.818], [4.457, 6.932, 19.828], [4.574, 0.583, 15.297], [4.914, 8.386, 13.075], [8.948, 7.968, 14.498], [7.107, 5.544, 13.93], [7.613, 0.745, 18.002], [6.557, 10.322, 17.38], [3.349, 1.912, 18.133], [2.625, 4.101, 17.107], [6.978, 8.876, 17.498], [3.93, 5.547, 13.674], [-0.786, 8.53, 20.238], [5.728, 5.151, 14.242], [5.398, 7.816, 15.464], [1.3, 10.48, 16.478], [3.647, 2.937, 17.038], [0.886, 1.743, 15.76], [4.196, 8.211, 14.565], [7.758, 6.517, 14.922], [6.473, 0.22, 15.868], [8.098, 4.294, 13.81]]}, "run_times": ["melt and quench of 2 cells with the learned potential PET-MAD, 64 runs (164 atoms): 2,331 to 5,961 s each on 4 vCPUs (AMD EPYC, Intel Xeon).", "r²SCAN relaxation, 128 runs (164 atoms): 110 to 1,378 s each on 16 vCPUs (AMD EPYC, Intel Xeon).", "HSE06 single point, 4 runs (164 atoms): 411 to 694 s each on 16 vCPUs (AMD EPYC, Intel Xeon)."]}